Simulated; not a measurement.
{"formula": "Cu2(PO4)(OH)", "space_group": "P2_1/c", "property": "magnetic ground state among collinear orders", "method": {"name": "r²SCAN", "program": "dft", "known_error": "On insulators without a U in our tests, it told rightly whether a magnet has a net moment or is an antiferromagnet in 124 of 135, missed measured ordered moments by 0.4 μB on average, and gave an order to 9 of 22 that really have none. Its competing phases and elements may have used any of our builds. Put on one zero, their energies agreed within 0.13 meV per atom in nine of ten, but about one magnetic run in fifty ended in another state."}, "notes": ["The moments are spins alone, and a site's is that within a sphere whose radius is about 0.4 of its atom's shortest bond.", "A label such as Cu2 counts that element's sites, in the structure's order."], "caution": "Some of these results are doubtful; see the notes after them.", "values": {"magnetic_order": "antiferromagnetic", "kind_of_order_is_decided_in_this_method": true, "net_moment_μB_per_formula_unit": 0.0, "site_moments_μB": {"Cu2": [0.69, -0.69], "Cu1": [0.69, -0.69], "O1": [0.04, -0.04]}, "list_of_orders": [{"order": "the ground state's order (spins opposed in all of the Cu–Cu pairs at 2.93 Å, none at 2.97 Å, all at 3.06 Å, all at 3.43 Å and half at 3.66 Å)", "energy_meV_per_magnetic_atom": -19.0}, {"order": "spins opposed in all of the Cu–Cu pairs at 2.93 Å, none at 2.97 Å, none at 3.06 Å, all at 3.43 Å and half at 3.66 Å", "energy_meV_per_magnetic_atom": -16.2}, {"order": "spins opposed in none of the Cu–Cu pairs at 2.93 Å, none at 2.97 Å, none at 3.06 Å, all at 3.43 Å and none at 3.66 Å", "energy_meV_per_magnetic_atom": -16.1}, {"order": "spins opposed in none of the Cu–Cu pairs at 2.93 Å, none at 2.97 Å, none at 3.06 Å, all at 3.43 Å and all at 3.66 Å", "energy_meV_per_magnetic_atom": -13.7}, {"order": "parallel spins", "energy_meV_per_magnetic_atom": 0}]}, "structure": {"cell": {"a": 5.872, "b": 8.401, "c": 9.928, "beta": 126.01}, "sites": [["Cu", "4e", 0.1197, 0.1247, 0.1382], ["Cu", "4e", 0.2488, 0.5015, 0.9989], ["H", "4e", 0.4091, 0.2097, 0.4225], ["P", "4e", 0.2397, 0.749, 0.2321], ["O", "4e", 0.1023, 0.7262, 0.8225], ["O", "4e", 0.1322, 0.5895, 0.1315], ["O", "4e", 0.1468, 0.6148, 0.6022], ["O", "4e", 0.377, 0.1029, 0.3761], ["O", "4e", 0.4411, 0.2479, 0.1436]], "relaxed_in": "r²SCAN", "starting_structure": "a measured one from the Crystallography Open Database"}, "ground_state": {"method": "r²SCAN", "program": "dft", "energy_above_hull_meV_per_atom": 3}, "notes_on_the_results": {"notes": ["By their coarse meshes of k-points, the list's energies can be several meV off.", "The crystal's relaxation began in space group Pnnm with 36 atoms in the primitive cell, and didn't keep that symmetry.", "Spins are opposed in half of the Cu2–Cu2 pairs at 2.94 Å and in all of the Cu1–Cu1 pairs at 3.06 Å.", "This is the lowest state found from 44 collinear starts. The list's distances and energies, per Cu, are from rougher runs with fewer k-points, on the structure relaxed from parallel spins. With the two compared states relaxed and with the full k-points, this state lies 25 meV per Cu below parallel spins. The list leaves out further states, from −13.4 up.", "Without a U, the gap in r²SCAN of a compound with moments on an open d shell can be several times too narrow."]}}